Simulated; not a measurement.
{"formula": "Sr3Mn2MoO9", "space_group": "P-3m1", "property": "magnetic moments under pressure", "method": {"name": "r²SCAN+U (U = 1.7 eV on Mn and 2.7 eV on Mo), from cells of slightly less and more volume with the shape and atoms relaxed, at 0 K", "program": "dft", "known_error": "In our tests of r²SCAN on three strongly magnetic metals, the net moment's fall with pressure was within 12% of the measured one in two of them, but three times too small in YFe₂, and in 29 crystals whose d ln m/d ln V was 1 or more, another meta-GGA found no magnetic order in half, and typically differed by a factor of two in the rest."}, "notes": ["The remaining notes are on the crystal's structure and ground state.", "r²SCAN+U can choose the wrong magnetic order, or give one to a crystal that really has none."], "caution": "The crystal's structure or ground state is in some doubt; see the notes after the results.", "values": {"log_moment_slope_with_log_volume": 0.29, "hydrostatic_bulk_modulus_GPa": 157}, "structure": {"cell": {"a": 5.556, "c": 6.843}, "sites": [["Sr", "1a", 0, 0, 0], ["Sr", "2d", "1/3", "2/3", 0.3154], ["Mn", "2d", "1/3", "2/3", 0.8415], ["Mo", "1b", 0, 0, 0.5], ["O", "3e", 0.5, 0, 0], ["O", "6i", 0.1621, 0.8379, 0.6606]], "relaxed_in": "r²SCAN+U (U = 1.7 eV on Mn and 2.7 eV on Mo)", "starting_structure": "a calculated one from the Alexandria database"}, "ground_state": {"method": "r²SCAN+U", "program": "dft", "energy_above_hull_meV_per_atom": 9, "magnetic_order": "ferromagnetic", "kind_of_order_is_decided_in_this_method": false}, "notes_on_the_results": {"notes": ["With 2% less and more volume (steps of 0.02 in ln V), and the shape and atoms relaxed, in the same magnetic order, the pressure changes by +3.29 and −2.99 GPa, which is a bulk modulus of 157 GPa. Each 1% of volume changes a by 0.34% and c by 0.33%.", "The integral of the spin density's size, which is 0.58 μB per atom, changes by −0.56% when squeezed and by +0.59% when stretched, so d ln m/d ln V is 0.29. The net moment doesn't change.", "The remaining notes are on the crystal's structure and ground state.", "The Mn ions lie on a symmetry axis and, by a rough count from the net moment, may have their d level partly filled, and no run started from a Jahn–Teller distortion that alternates from ion to ion. So r²SCAN+U could have missed a gap that needs such a distortion, or an order of the orbitals or charges.", "The crystal comes out as a metal with its U, which suits insulators: a U favours moments, and an order of charges or orbitals that would open a gap can be missed."]}, "run_times": {"this_property": ["r²SCAN+U relaxation in a fixed cell, 5 runs (15 atoms, 486 k-points, spin-polarised): from 23 s (3 steps) to 41 s (5 steps) on 16 vCPUs (AMD EPYC), summing to 2.5 min."]}}